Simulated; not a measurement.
{"material": "Pm-3m YAg(110) on P6₃/mmc MnSb(10-10)", "family": "joints between two conductors", "design": {"substrate": "MnSb", "film": "YAg", "fit": 1}, "method": "One abrupt interface between two stoichiometric slabs in vacuum, at 0 K, with the film strained to the substrate. Indices are on the axes of each space group's standard setting. Each crystal was relaxed beforehand in r²SCAN+rVV10 in VASP. The learned potential PET-MAD ranked its faces and endings, and with D3 chose the arrangement, and but for magnetic metals and some other magnets set the film's thinning and inner displacements and each slab's far face, which DFT holds as they are. r²SCAN+rVV10 in our DFT code (PAW, 480 eV, dipole correction) relaxed up to 6 Å on each side of the interface, and the same atoms of each slab alone, for up to three pairs of endings. The values are those of the pair with the highest work of separation less the cost of its two cuts, which is the potential's less what the bare slabs gain in DFT.", "check_against_measurements": {"summary": "The works were compared with published values for 30 pairs. The 6 pairs of solid elements, whose values rest on estimated surface energies, were 0.27 J/m² off (root mean square), but the 24 of a metal on a carbide, nitride or boride, mostly measured as liquid drops and then raised by 28% (the median by which the solid metals' calculated surface energies exceed their liquids' measured surface tensions), were 1.3 J/m² too high on average, and their differences hardly beat predicting none (1.15 against 1.26 J/m²). The work functions of 41 faces, nearly all of elements, were 0.31 eV off, and 0.11 eV too low on average. Works between other compounds, and the distance, are unchecked. About a fifth of the library was added after this comparison: most of its magnets, ordered alloys and semimetals, every crystal of over 24 atoms, and those with Pr, Nd or a noble gas.", "properties": {"work of separation": {"bar": "missed, with an error in a change of 1.18 J/m², against a bar of 0.45 and 1.44 for predicting no change", "least_change_taken_as_resolved": "1.45 J/m²"}, "contact potential": {"bar": "missed, with an error in a change of 0.41 eV, against a bar of 0.30 and 0.82 for predicting no change", "least_change_taken_as_resolved": "0.45 eV"}}}, "warnings": ["r²SCAN often makes a magnetic metal's moments too large, as it may MnSb's.", "Nothing tests how far the two crystals would react in time, or whether this interface could be grown. Other faces, endings or oxygen contents can give very different values."], "caution": "Some of these results are doubtful; see the notes after them.", "substrate": {"formula": "MnSb", "space_group": "P6_3/mmc", "lattice_lengths_A": [4.125, 4.125, 5.763], "face": "(10-10)", "cells_in_the_ending": 1, "outer_planes_before_relaxing": "Sb, Mn₂ at 1.2 Å, Sb at 2.4 Å", "on_the_relaxed_bare_face": "each element's outermost atom lies at a depth of 0.0 Å for Sb and 1.2 Å for Mn", "bare_work_function_eV": 4.68}, "film": {"formula": "YAg", "space_group": "Pm-3m", "lattice_lengths_A": [3.61, 3.61, 3.61], "face": "(110)", "cells_in_the_ending": 1, "outer_planes_before_relaxing": "YAg, YAg at 2.6 Å", "on_the_relaxed_bare_face": "each element's outermost atom lies at a depth of 0.0 Å for Y and 0.3 Å for Ag", "note": "The lattice lengths are the unstrained crystal's, and the bare levels the strained film's.", "bare_work_function_eV": 3.44}, "fit": "4 cells of YAg(110) on 3 of MnSb(10-10), with [001] along [1-21-3], in 71.3 Å² and 88 atoms; the film is strained by −1.1% and −2.2% in the plane and +1.6% along its normal", "values": {"work_of_separation_J_per_m2": 1.78, "shortest_distance_across_A": 2.77, "contact_potential_eV": -1.23}, "standard_errors": {}, "definitions": {"work_of_separation_J_per_m2": "The energy to part the interface into two relaxed slabs, with the film still strained.", "shortest_distance_across_A": "The shortest distance between an atom of the substrate and one of the film.", "contact_potential_eV": "The film's work function less the substrate's, on the bare faces that join."}, "search": ["the learned potential PET-MAD, with D3's dispersion, relaxed 32 placings, and has a work of separation of 2.29 J/m² for this one", "MnSb ends, before relaxing and in one cell of its face, in Sb, Mn₂ at 1.2 Å, Sb at 2.4 Å", "YAg ends, before relaxing and in one cell of its face, in YAg, YAg at 2.6 Å", "the potential has no spin, and was given V in place of Mn", "in the search, magnetic MnSb kept its bulk's structure throughout"], "other_endings": [], "bonding": "shortest distance across 2.77 Å (Ag–Sb, the film's atom first); contacts within 1.17 times their covalent radii and 0.7 Å of both atoms' shortest: Ag–Sb 5.6 per nm² at 2.77–3.19 Å, Y–Sb 12.6 per nm² at 2.97–3.33 Å, Ag–Mn 2.8 per nm² at 3.00–3.24 Å, Y–Mn 12.6 per nm² at 3.25–3.56 Å", "magnetism": ["bulk MnSb is ferromagnetic, with 3.8 µB on Mn and 3.7 µB for each formula unit, which came lowest from 6 collinear starts in VASP's r²SCAN before it was relaxed, by 80 meV for each magnetic atom; longer and non-collinear orders weren't tried, and the real crystal's may differ", "in our DFT code's spheres, which differ from VASP's, its magnetic atoms nearest the interface have 3.8 to 3.9 µB on Mn, against 4.0 µB on Mn at the bare face; inside the slab they have 3.8 µB on Mn", "with spins started as in the bulk, the joined cell has 88.9 µB, and its parts 89.6"], "moments_of_the_structures_atoms_bohr_magnetons": [-0.22, 4.01, 4.01, -0.16, -0.17, 3.81, 3.81, -0.16, -0.17, 3.8, 3.8, -0.15, -0.15, 3.85, 3.8, -0.08, -0.22, 4.01, 4.01, -0.16, -0.17, 3.81, 3.81, -0.16, -0.16, 3.77, 3.78, -0.15, -0.18, 3.82, 3.83, -0.08, -0.23, 4.01, 4.01, -0.16, -0.17, 3.81, 3.82, -0.17, -0.16, 3.79, 3.83, -0.15, -0.14, 3.89, 3.9, -0.07, 0.09, -0.0, 0.0, 0.0, -0.01, -0.0, -0.01, -0.0, 0.02, -0.0, -0.09, -0.0, -0.0, -0.01, 0.0, -0.0, -0.0, -0.0, -0.1, -0.01, 0.09, 0.0, -0.0, 0.01, 0.0, -0.0, -0.0, -0.0, -0.07, -0.01, -0.09, -0.0, 0.0, -0.01, -0.0, -0.0, 0.0, 0.0, -0.03, 0.0], "structure": {"cell_A": [[4.125, 5.763, 0.0], [-8.249, 5.763, 0.0], [0.0, 0.0, 40.32]], "symbols": "Sb Mn Mn Sb Sb Mn Mn Sb Sb Mn Mn Sb Sb Mn Mn Sb Sb Mn Mn Sb Sb Mn Mn Sb Sb Mn Mn Sb Sb Mn Mn Sb Sb Mn Mn Sb Sb Mn Mn Sb Sb Mn Mn Sb Sb Mn Mn Sb Y Ag Y Ag Y Ag Y Ag Y Ag Y Ag Y Ag Y Ag Y Ag Y Ag Y Ag Y Ag Y Ag Y Ag Y Ag Y Ag Y Ag Y Ag Y Ag Y Ag", "substrate_atoms": 48, "positions_from_the_learned_potential_A": [[-4.12, 7.2, 7.29], [-2.06, 5.76, 8.48], [-2.06, 8.64, 8.48], [-4.12, 4.32, 9.67], [-2.06, 7.2, 10.86], [-0.0, 5.76, 12.05], [-0.0, 8.64, 12.05], [-2.06, 10.09, 13.25], [-4.12, 7.2, 14.44], [-2.06, 5.76, 15.63], [-2.06, 8.64, 15.63], [-4.12, 4.32, 16.82], [-2.06, 7.2, 18.01], [-4.12, 5.76, 19.2], [-4.12, 8.64, 19.2], [-2.06, 10.09, 20.39], [0.0, 1.44, 7.29], [-6.19, 5.76, 8.48], [2.06, 2.88, 8.48], [-4.12, 10.09, 9.67], [-6.19, 7.2, 10.86], [-4.12, 5.76, 12.05], [-4.12, 8.64, 12.05], [2.06, 4.32, 13.25], [0.0, 1.44, 14.44], [-6.19, 5.76, 15.63], [2.06, 2.88, 15.63], [-4.12, 10.09, 16.82], [-6.19, 7.2, 18.01], [0.0, 0.0, 19.2], [-0.0, 2.88, 19.2], [2.06, 4.32, 20.39], [0.0, 7.2, 7.29], [2.06, 5.76, 8.48], [-2.06, 2.88, 8.48], [-0.0, 4.32, 9.67], [-2.06, 1.44, 10.86], [4.12, 5.76, 12.05], [-0.0, 2.88, 12.05], [-2.06, 4.32, 13.25], [0.0, 7.2, 14.44], [2.06, 5.76, 15.63], [-2.06, 2.88, 15.63], [-0.0, 4.32, 16.82], [-2.06, 1.44, 18.01], [-0.0, 5.76, 19.2], [-4.12, 2.88, 19.2], [-2.06, 4.32, 20.39], [0.18, 4.88, 33.03], [3.28, 4.88, 32.77], [2.24, 3.43, 30.38], [1.21, 6.32, 30.5], [0.19, 4.87, 27.82], [3.28, 4.87, 27.82], [-5.71, 9.17, 24.99], [1.13, 6.17, 25.25], [0.14, 4.57, 22.62], [-4.18, 10.4, 22.44], [-3.94, 7.76, 33.03], [-0.85, 7.76, 32.77], [-1.88, 6.31, 30.38], [-2.91, 9.2, 30.5], [-3.94, 7.75, 27.82], [-0.85, 7.75, 27.82], [-2.05, 6.46, 25.1], [-2.69, 9.55, 24.82], [-2.22, 7.23, 21.24], [-0.1, 7.7, 23.08], [-1.88, 2.0, 33.03], [1.21, 2.0, 32.77], [0.18, 0.55, 30.38], [-0.85, 3.44, 30.5], [-1.88, 1.99, 27.82], [1.22, 1.99, 27.82], [0.07, 0.81, 24.82], [-0.78, 3.62, 25.36], [-1.94, 1.44, 21.28], [1.02, 1.73, 21.71], [-6.0, 4.88, 33.03], [-2.91, 4.88, 32.77], [-3.94, 3.43, 30.38], [-4.97, 6.32, 30.5], [-6.0, 4.87, 27.82], [-2.91, 4.87, 27.82], [-3.89, 3.42, 25.5], [-5.13, 6.33, 25.56], [-5.17, 5.59, 22.8], [-2.63, 4.21, 23.09]], "relaxed_positions_A": [[-4.12, 7.2, 7.29], [-2.06, 5.76, 8.48], [-2.06, 8.64, 8.48], [-4.12, 4.32, 9.67], [-2.06, 7.2, 10.86], [0.0, 5.76, 12.05], [0.0, 8.64, 12.05], [-2.06, 10.09, 13.25], [-4.12, 7.2, 14.44], [-2.06, 5.75, 15.63], [-2.07, 8.63, 15.64], [-4.13, 4.31, 16.77], [-2.05, 7.17, 18.0], [-4.18, 5.77, 19.12], [-4.14, 8.6, 19.06], [-2.14, 10.1, 20.22], [0.0, 1.44, 7.29], [-6.19, 5.76, 8.48], [2.06, 2.88, 8.48], [-4.12, 10.09, 9.67], [-6.19, 7.2, 10.86], [-4.12, 5.76, 12.05], [-4.12, 8.64, 12.05], [2.06, 4.32, 13.25], [0.0, 1.44, 14.44], [-6.17, 5.76, 15.59], [2.05, 2.89, 15.59], [-4.13, 10.11, 16.75], [-6.21, 7.2, 17.94], [0.0, 0.04, 19.17], [0.03, 2.9, 19.17], [2.17, 4.17, 20.38], [0.0, 7.2, 7.29], [2.06, 5.76, 8.48], [-2.06, 2.88, 8.48], [0.0, 4.32, 9.67], [-2.06, 1.44, 10.86], [4.12, 5.76, 12.05], [0.0, 2.88, 12.05], [-2.06, 4.32, 13.25], [0.0, 7.2, 14.44], [2.06, 5.77, 15.63], [-2.05, 2.88, 15.64], [0.02, 4.34, 16.82], [-2.05, 1.43, 18.03], [0.05, 5.75, 19.26], [-4.14, 2.87, 19.15], [-2.08, 4.34, 20.3], [0.17, 4.89, 33.0], [3.26, 4.89, 32.74], [2.23, 3.45, 30.36], [1.2, 6.33, 30.47], [0.17, 4.89, 27.79], [3.27, 4.89, 27.79], [-5.73, 9.17, 25.06], [1.1, 6.15, 25.26], [0.17, 4.56, 22.61], [-4.25, 10.46, 22.57], [-3.96, 7.78, 33.0], [-0.86, 7.78, 32.74], [-1.9, 6.33, 30.36], [-2.92, 9.22, 30.47], [-3.95, 7.77, 27.79], [-0.86, 7.77, 27.79], [-2.1, 6.48, 25.09], [-2.71, 9.53, 24.87], [-2.24, 7.26, 21.32], [-0.1, 7.65, 23.1], [-1.89, 2.01, 33.0], [1.2, 2.01, 32.74], [0.17, 0.57, 30.36], [-0.86, 3.45, 30.47], [-1.89, 2.01, 27.79], [1.2, 2.01, 27.79], [0.04, 0.84, 24.9], [-0.78, 3.66, 25.35], [-1.95, 1.43, 21.36], [0.92, 1.71, 21.78], [-6.02, 4.89, 33.0], [-2.92, 4.89, 32.74], [-3.96, 3.45, 30.36], [-4.99, 6.33, 30.47], [-6.01, 4.89, 27.79], [-2.92, 4.89, 27.79], [-3.87, 3.42, 25.46], [-5.15, 6.31, 25.54], [-5.31, 5.49, 22.79], [-2.65, 4.22, 23.01]], "largest_force_eV_per_A": 0.075}, "notes_on_the_results": {"warnings": ["The joined cell has rearranged, moving an atom of Y in YAg by 2.2 Å, and another search could end elsewhere.", "The crystals have begun to react or mix, and the values include that. These atoms have lost at least half of their shortest bonds to their own crystal, and are bonded to the other: 1 Y of YAg (from Ag to Sb).", "In the joined cell, through much of the slab of YAg, some distances between neighbours have changed by about 0.4 Å beyond any strain, so it may no longer have the structure that is named."]}, "run_times": ["structure search with the learned potential PET-MAD and D3 (88 atoms): 168 s on 16 vCPUs (AMD EPYC).", "r²SCAN+rVV10 relaxation of a slab in our DFT code, 3 runs (40 to 88 atoms): 27 to 1,535 s each on 16 vCPUs (AMD EPYC).", "r²SCAN+rVV10 single point of a slab in our DFT code (88 atoms): 752 s on 60 vCPUs (Intel Xeon).", "r²SCAN+rVV10 single point of a slab in our DFT code, 2 runs (40 to 48 atoms): 47 to 156 s each on 16 vCPUs (AMD EPYC)."]}